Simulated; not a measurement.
{"formula": "Cu2Sc2O5", "space_group": "Pna2_1", "property": "spontaneous polarisation and its reversal", "method": {"name": "r²SCAN, by the Berry phase along a path from a relaxed non-polar structure, at 0 K", "program": "The DFT code, with our own scripts for that structure, the path, the branch and the barrier", "known_error": "In our tests on 22 ferroelectric phases, the polarisation at 0 K was typically 28% from the one measured at finite temperature and usually too high, by half or more in all five with barriers under 5 meV per atom. At worst it was 6.6 times the measured one in SrBi₂Ta₂O₉ and 3.5 times in Sn₂P₂S₆, or 1.9 and 2.3 times other published values, which we took up only after seeing those misses. No measurement tests the barrier or the field."}, "notes": ["The reference was relaxed with its symmetry held, and is given with its own axes, origin and order of sites.", "The reference is the top of the path. Another route could be easier.", "The remaining notes are on the crystal's structure and ground state.", "r²SCAN can choose the wrong magnetic order, or give one to a crystal that really has none."], "caution": "The crystal's structure or ground state is in some doubt; see the notes after the results.", "values": {"spontaneous_polarisation_μC_per_cm2": 0, "switching_barrier_upper_bound_meV_per_atom": 10.9, "polar_well_depth_upper_bound_meV_per_atom": 10.9, "ideal_switching_field_upper_bound_MV_per_cm": null, "reference_band_gap_eV": 0.29, "reference_energy_above_the_crystal_meV_per_atom": 10.9, "reference_structure": {"space_group": "P2/c", "cell": {"a": 12.006, "b": 3.214, "c": 10.449, "beta": 90.03}, "sites": [["Cu", "4g", 0.0529, 0.4889, 0.1297], ["Cu", "4g", 0.4451, 0.0983, 0.8849], ["Sc", "4g", 0.1647, 0.001, 0.4147], ["Sc", "4g", 0.3349, 0.4665, 0.1648], ["O", "2a", 0, 0, 0], ["O", "2f", 0.5, 0.5399, 0.25], ["O", "4g", 0.0994, 0.4981, 0.3085], ["O", "4g", 0.197, 0.4921, 0.0459], ["O", "4g", 0.3025, 0.0299, 0.7949], ["O", "4g", 0.4, 0.0375, 0.5562]]}}, "structure": {"cell": {"a": 10.439, "b": 3.217, "c": 12.016}, "sites": [["Cu", "4a", 0.0095, 0.1556, 0], ["Cu", "4a", 0.2398, 0.3517, 0.1099], ["Sc", "4a", 0.0397, 0.2829, 0.7202], ["Sc", "4a", 0.2105, 0.2831, 0.3902], ["O", "4a", 0.0682, 0.2158, 0.1546], ["O", "4a", 0.0799, 0.7736, 0.3574], ["O", "4a", 0.1247, 0.2103, 0.555], ["O", "4a", 0.1703, 0.7857, 0.7524], ["O", "4a", 0.1812, 0.2898, 0.9549]], "relaxed_in": "r²SCAN", "starting_structure": "a measured one from the Crystallography Open Database"}, "ground_state": {"method": "r²SCAN", "program": "dft", "energy_above_hull_meV_per_atom": 40, "magnetic_order": "antiferromagnetic"}, "notes_on_the_results": {"notes": ["The polarisation is under 0.3 μC/cm², which the calculation doesn't resolve, and is given as 0. The polarisation is the change from the reference, a non-polar structure halfway to the reversed crystal, on the one branch that the Berry phase follows over 7 points of a path from there to the crystal, which are interpolated and not relaxed. It is the charge that this route carries, and one that moves other atoms, or turns whole molecules, can give another size or the opposite sign.", "No switching field is given, since that needs a clear barrier, and a polarisation that is sizeable and grows steadily all along the path.", "The path has a gap at every point that was calculated.", "The remaining notes are on the crystal's structure and ground state.", "Without a U, the gap in r²SCAN of a compound with moments on an open d shell can be several times too narrow."]}, "run_times": {"this_property": ["r²SCAN relaxation, 2 runs (36 atoms, spin-polarised): 1.7 min (60 k-points, 2 steps) and 4.0 min (24 k-points, 7 steps) on 16 vCPUs (Intel Xeon).", "r²SCAN single point (36 atoms, 108 k-points, spin-polarised): 34 s on 16 vCPUs (AMD EPYC).", "r²SCAN single point with band energies, 2 runs (36 atoms, 108 k-points, spin-polarised): 84 s (bands at 17 k-points) and 2.4 min (bands at 108 k-points) on 16 vCPUs (Intel Xeon).", "r²SCAN single point with Berry-phase polarisation, 7 runs (36 atoms, 48 k-points, spin-polarised): 3.0 to 5.8 min each on 16 vCPUs (Intel Xeon), summing to 32 min.", "Together these used 11 vCPU-hours."]}}